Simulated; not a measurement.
{"formula": "SrCo(SeO4)2", "space_group": "R-3", "property": "surface energy and band edges", "of": {"face": "(1 0 -1 4)", "termination": "O, with O at 0.46 Å and O at 0.69 Å beneath it as cut"}, "method": {"name": "r²SCAN+U (U = 2.3 eV on Co) on a slab, with HSE06 for the band edges that are marked so", "program": "dft", "known_error": "Magnets with a gap are untested, and on ten faces of other crystals ionisation energies were on average 0.8 eV too low in r²SCAN and 0.4 eV off in HSE06, and up to 1.7 and 1.1 too low. No slab in those tests had a U."}, "notes": ["The slab was started in the crystal's magnetic order, and no other was tried at the face.", "The moments are sizes, for each element's outermost atoms, however deep those lie. Each is within a sphere whose radius is about 0.4 of its atom's shortest bond, so a change in that bond at the face changes the value by that alone.", "The cut breaks 8.8 Sr–O (2.88 to 2.90 Å) and 4.4 Co–O (2.10 Å) bonds per nm², for the two new faces together.", "In the slab's middle, the orbitals that have a U started from the crystal's own filling. Near its faces they went on from a thinner slab's, which had started from that too. The free atoms were slightly shaken. The outer ions' other fillings weren't searched, and one may lie lower.", "The slab is bare and stoichiometric. A learned potential (PET-OMat) chose its cut and starting positions, from which r²SCAN+U relaxed it, with its middle held. A reconstruction may have been missed.", "The remaining notes are on the crystal's structure and ground state.", "In our tests on oxides, the gap in r²SCAN with a U missed measured ones by 0.5 eV on average, and was about as often too wide as too narrow.", "r²SCAN+U can choose the wrong magnetic order, or give one to a crystal that really has none."], "caution": "Some of these results are doubtful; see the notes after them.", "values": {"surface_energy_J_per_m2": 0.32, "ionisation_energy_eV": 7.46, "electron_affinity_eV": 4.17, "ionisation_energy_hse06_eV": 7.97, "electron_affinity_hse06_eV": 3.76, "gap_at_face_eV": 3.29, "tensile_surface_stress_averaged_over_directions_N_per_m": 0.7, "outer_atoms_move_out_from_slab_middle_A": {"O": -0.11}, "moment_within_spheres_of_topmost_atoms_μB": {"Co": 2.58}, "their_moment_within_spheres_in_the_crystal_μB": {"Co": 2.65}}, "structure": {"cell": {"a": 4.963, "c": 21.615}, "sites": [["Sr", "3a", 0, 0, 0], ["Co", "3b", 0, 0, 0.5], ["Se", "6c", 0, 0, 0.2451], ["O", "6c", 0, 0, 0.3214], ["O", "18f", -0.0013, 0.3191, 0.224]], "relaxed_in": "r²SCAN+U (U = 2.3 eV on Co)", "starting_structure": "a calculated one from the Alexandria database", "slab": {"atoms": 72, "thickness_A": 20.2, "surface_cell": {"a": 4.96, "b": 9.21, "gamma": 90.0}}}, "ground_state": {"method": "r²SCAN+U", "program": "dft", "energy_above_hull_meV_per_atom": 51, "magnetic_order": "ferromagnetic", "kind_of_order_is_decided_in_this_method": false}, "notes_on_the_results": {"notes": ["In HSE06 the crystal and the slab may have their open shells in different states, so its band edges are less sure.", "The remaining notes are on the crystal's structure and ground state.", "The magnetic order is undecided, since the lowest states are too close to rank with confidence."]}, "run_times": {"this_property": ["The learned potential PET-OMat, first guess at the structure, which DFT may not use (12 atoms): 10 s on 4 vCPUs (Intel Xeon).", "The learned potential PET-OMat, screening and relaxations of candidate slabs, 3 runs (at most 96 atoms): from 1.7 min (1 face) to 9.4 min (15 faces) on 16 vCPUs (AMD EPYC), summing to 15 min.", "r²SCAN+U relaxation in a fixed cell, 9 runs (spin-polarised): from 32 s (12 atoms, 102 k-points, 5 steps) to 24 min (144 atoms, 4 k-points, cell with vacuum, 10 steps) on 16 vCPUs, summing to 52 min.", "r²SCAN+U single point (12 atoms, 120 k-points, spin-polarised): 40 s on 4 vCPUs (Intel Xeon).", "r²SCAN+U single point, 9 runs (spin-polarised): from 18 s (12 atoms, 102 k-points) to 9.8 min (144 atoms, 6 k-points, cell with vacuum) on 16 vCPUs (Intel Xeon), summing to 26 min.", "r²SCAN+U single point with band energies, 3 runs (spin-polarised, cell with vacuum): from 4.7 min (72 atoms, 15 k-points, bands at 22 k-points) to 29 min (144 atoms, 6 k-points, bands at 17 k-points) on 16 vCPUs (Intel Xeon), summing to 46 min.", "r²SCAN+U single point with band energies, 2 runs (12 atoms, bands at 1 k-point, spin-polarised): 13 s (32 k-points) and 13 s (49 k-points) on 4 vCPUs (Intel Xeon).", "HSE06 single point (12 atoms, 32 k-points, spin-polarised): 20 s on 16 vCPUs (AMD EPYC).", "HSE06 single point (48 atoms, 6 k-points, spin-polarised, cell with vacuum): 82 min on 16 vCPUs (Intel Xeon).", "Together these used 59 vCPU-hours.", "These runs were for 3 cuts of its faces together."]}}